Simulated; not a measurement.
{"formula": "BaCaAuSb", "space_group": "F-43m", "property": "second-order optical susceptibility", "method": {"name": "r²SCAN perturbation theory to third order, for the electrons at low frequency with the ions held, on the structure from r²SCAN+rVV10", "program": "The DFT code, with our own scripts for the figures over directions", "known_error": "In our tests on CdTe, ZnGeP₂, GaAs and ZnO, whose gaps in r²SCAN are under 1.5 eV, the largest entries were 1.2, 1.2, 1.35 and 3.2 times those measured with infrared light (ZnO's by Zu et al., arXiv:2304.14532), and a smaller entry was far rougher."}, "notes": ["The response has local fields but no excitons, and keeps r²SCAN's own gap, which is about 1.0 eV on its k-mesh, though a mesh can miss the band edges.", "d is half of χ⁽²⁾, in Voigt's notation with x, y and z along a, b and c. Symmetry, and Kleinman's at low frequency, gives the entries that aren't listed, and all change sign in the inverted crystal.", "A powder's d is Kurtz and Perry's root mean square over orientations, which ignores phase matching. The largest d is a size, without its sign.", "A direction in square brackets is a lattice vector's.", "The values leave out spin–orbit coupling.", "The remaining notes are on the crystal's structure and ground state.", "Without spin–orbit coupling, a narrow gap in r²SCAN+rVV10 of a compound of Sb, Te, Hg or Tl can be too wide as well as too narrow."], "structure": {"cell": {"a": 7.86}, "sites": [["Ba", "4a", 0, 0, 0], ["Ca", "4b", 0.5, 0.5, 0.5], ["Au", "4c", 0.25, 0.25, 0.25], ["Sb", "4d", 0.75, 0.75, 0.75]], "relaxed_in": "r²SCAN+rVV10", "starting_structure": "a calculated one from the Alexandria database"}, "values": {"powder_d_pm_per_V": 113, "largest_d_with_pump_and_harmonic_polarised_alike_pm_per_V": 154, "light_polarised_for_that_d": "along [111]", "d_pm_per_V": {"d14": -134}, "refractive_index": 4.388, "miller_ratio_pm_per_V": 0.019}, "ground_state": {"method": "r²SCAN+rVV10", "program": "dft", "energy_above_hull_meV_per_atom": 87, "magnetic_order": "none"}, "notes_on_the_results": {"notes": ["Miller's ratio is the powder's d over the cube of the mean linear susceptibility. The run bounds its own numerical error at 0.14 pm/V in an entry of d."]}, "run_times": {"this_property": ["r²SCAN DFPT Raman tensors and χ⁽²⁾ with their ground state (4 atoms, 4×4×4 k-mesh, 14×14×14 k-mesh for the density and further k-points of its own for the field's response): 8.4 min on 16 vCPUs (Intel Xeon)."]}}